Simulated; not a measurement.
{"material": "amorphous SiO₂/largely crystalline HfO₂ with an oxide layer of 75% Ge and 25% Sc", "family": "dipole layers between amorphous silica and largely crystalline hafnia", "design": {"dopant": "Ge", "codopant": "Sc", "share": 25}, "added_cations_1e14_per_cm2": {"Ge": 5.44, "Sc": 1.81}, "method": "Learned potentials made this structure. NEP89 quenched the two films, and PET-MAD relaxed them, and then, with every mass set to 25 u, melted the middle of the stack at 5000 K, held it at 3200 K for 4.5 ps, cooled it to 1400 K in 9 ps and then to 100 K, and relaxed it. r²SCAN at 500 eV (PAW, Γ point, dipole correction) then relaxed it for up to 12 steps, towards 0.12 eV/Å. Atoms tagged 0 stayed where the potentials put them, and those tagged 2 moved as one body. The undoped stacks' and crystalline oxides' values were calculated beforehand in the DFT code, with the same PAW files. A threshold shift is the vacuum step of a blank, which is the same stack with a layer of HfO₂, less this stack's.", "check_against_measurements": "This method missed its check: for six elements, differences between mean shifts were 0.32 V off, where 0.25 was allowed and predicting no change gives 0.44. That supports a large change's direction, and not its size. The other quantities are unchecked. No measured shift was compared for Ge. Measured with Sc alone, in other stacks: −0.05 V for a whole film of its oxide, with fixed charge taken out (Adachi et al., ECS Transactions 11(4), 157, 2007).", "limits": "There is no silicon channel, gate metal or fixed charge, and the layer was put at the interface by hand. The potentials have no explicit long-range electrostatics. PET-MAD's energies favour large dipoles more than r²SCAN's do, so it probably exaggerates differences between layers. The slab's free faces can set its gap. The melt's height is fixed by an assumed volume for each oxide, which the added thickness mostly repeats.", "note": "This is one small glass. Its step scatters from glass to glass by 0.6 to 1.2 V, depending on the layer, so only the mean of many is a prediction. A state's shares are as the DFT code divides it among the atoms, and another division would give other shares.", "zero_of_the_shifts": "The blank only adds HfO₂ to HfO₂, which should shift nothing, yet its vacuum step lies 0.26 ± 0.05 V from that of the stack with no layer, for an unknown cause. So the zero of these shifts is unsure by about that much, and those from the blank were mostly more negative than the measured ones. This layer's mean shift is negative from the blank and positive from the stack with no layer, so the calculation doesn't show which way it moves a threshold.", "threshold_shift_of_all_cells_V": {"mean": -0.176, "standard_error": 0.079, "cells": 125, "mean_from_the_stack_with_no_layer": 0.093}, "r2SCAN": {"vacuum_step_hafnia_less_silica_eV": -1.819, "slab_gap_eV": 3.387, "highest_filled_state_shares": {"O": 0.94, "Si": 0.02, "Hf": 0.01, "Ge": 0.0, "Sc": 0.02}, "lowest_empty_state_shares": {"O": 0.47, "Si": 0.0, "Hf": 0.53, "Ge": 0.0, "Sc": 0.0}, "threshold_shift_V": 0.674, "largest_force_left_eV_per_angstrom": 0.112, "dopants": {"Ge": {"effective_coordination_number": 3.96, "oxygen_bond_angstrom": 1.748, "share_of_its_oxygens_on_Si": 0.43, "share_of_its_oxygens_on_Hf": 0.61}, "Sc": {"effective_coordination_number": 4.3, "oxygen_bond_angstrom": 2.066, "share_of_its_oxygens_on_Si": 0.4, "share_of_its_oxygens_on_Hf": 0.8}}, "Si_O_Si_bridges": 40, "oxygens_on_one_Si": 17, "O_O_bonds": 0}, "structure_from_the_learned_potentials": {"cell_angstrom": [10.5, 10.5, 29.0], "elements": "O O O O O O O O O Si O O Si Si O Si Si Si O O O O O O O Si O O O O O Si O O O O O O O O O O Si Si Si O Si O O O Si O O O Si Si O O Si Si Si O Si O Si Si O O Si O Si Si O Hf O O Hf Hf Hf O O Hf Hf O O O O Hf O O O O Hf Hf Hf Hf Hf O O O O Hf Hf O O O Hf O Hf O O O Hf Hf O O Hf O O Hf O Hf O O O Hf Hf O O O O O O Hf O O O O O O O O O O O O O O Ge O Ge O O Ge O Ge O O Ge O Sc O O Sc O O Ge", "tags": "01101110110101000101001000100111001000011100110111111101000100000100111121112212122111121122111111222112222212221121222222121221111122122212111111111111111111111111111", "positions_angstrom": [[2.528, 2.356, 7.859], [3.076, 8.231, 10.904], [1.65, 9.38, 14.194], [9.384, 2.866, 5.586], [3.056, 6.743, 13.188], [8.045, 6.288, 12.153], [7.115, 10.387, 12.305], [5.701, 1.542, 8.244], [4.348, 2.656, 10.365], [1.792, 7.822, 10.051], [9.777, 0.232, 5.856], [1.419, 6.464, 10.901], [1.121, 2.605, 8.633], [7.917, 1.006, 11.471], [4.651, 5.591, 5.317], [5.046, 5.304, 8.471], [5.757, 1.38, 6.632], [9.727, 9.458, 9.891], [10.267, 6.33, 7.672], [8.571, 2.101, 12.456], [6.161, 8.542, 7.974], [0.676, 4.146, 8.477], [2.329, 7.032, 15.719], [8.3, 8.687, 6.305], [2.06, 7.514, 8.457], [2.782, 2.344, 6.241], [6.922, 1.86, 10.478], [6.246, 7.569, 5.531], [6.214, 5.723, 7.439], [0.801, 9.122, 10.122], [9.12, 0.26, 10.642], [8.374, 6.669, 10.614], [2.756, 3.814, 5.553], [6.211, 10.37, 6.157], [9.695, 2.559, 19.297], [10.495, 1.789, 7.792], [9.468, 9.701, 8.31], [2.093, 6.323, 6.147], [4.251, 1.66, 6.018], [5.366, 9.055, 10.433], [1.402, 2.237, 10.185], [5.953, 8.142, 13.115], [6.706, 8.83, 6.477], [8.045, 3.649, 6.173], [3.981, 9.511, 11.185], [4.045, 8.678, 14.906], [3.29, 5.213, 6.135], [9.258, 4.342, 17.187], [2.968, 2.072, 12.586], [4.636, 6.671, 9.265], [3.596, 7.126, 14.713], [5.853, 4.1, 9.225], [8.371, 8.486, 13.804], [1.575, 4.604, 12.841], [1.117, 7.121, 7.186], [0.855, 3.926, 14.182], [1.428, 1.684, 5.592], [7.371, 4.934, 5.345], [9.78, 4.975, 8.438], [1.625, 6.214, 12.514], [6.162, 5.963, 5.834], [6.855, 2.518, 6.196], [9.676, 9.382, 6.74], [8.59, 4.231, 7.613], [10.389, 1.69, 6.16], [5.76, 7.868, 9.393], [3.717, 4.89, 7.665], [0.492, 8.458, 6.494], [7.005, 9.321, 13.561], [9.164, 5.459, 9.862], [5.742, 2.503, 9.566], [3.225, 9.915, 14.241], [3.507, 9.012, 23.683], [9.095, 6.652, 13.996], [10.058, 7.733, 15.68], [2.947, 8.059, 19.085], [1.758, 2.611, 23.253], [1.759, 7.86, 23.251], [1.571, 6.483, 19.551], [7.01, 6.571, 23.62], [1.495, 3.492, 17.634], [3.507, 5.196, 22.153], [5.258, 7.859, 23.252], [3.494, 2.882, 19.509], [3.611, 10.369, 20.01], [8.94, 9.746, 18.042], [5.353, 6.465, 18.456], [0.012, 10.446, 22.152], [7.301, 5.232, 19.861], [4.862, 1.266, 17.464], [0.006, 3.762, 23.677], [5.257, 9.326, 21.864], [9.834, 8.071, 17.724], [1.287, 2.65, 19.514], [4.68, 7.646, 19.95], [3.163, 2.169, 16.607], [4.797, 4.387, 18.735], [7.266, 5.684, 14.546], [0.009, 6.572, 23.619], [3.51, 1.322, 23.626], [1.759, 4.075, 21.861], [5.893, 4.457, 15.466], [5.085, 1.312, 19.494], [8.761, 9.33, 21.86], [1.761, 1.349, 21.671], [8.762, 6.601, 21.665], [8.758, 2.609, 23.246], [0.009, 9.014, 23.677], [8.025, 3.603, 18.508], [7.006, 3.76, 23.673], [5.255, 1.347, 21.665], [7.01, 1.32, 23.616], [8.721, 0.701, 19.294], [1.78, 9.813, 19.008], [5.258, 6.598, 21.668], [7.485, 2.879, 15.0], [5.257, 2.61, 23.247], [8.758, 4.079, 21.858], [8.764, 1.35, 21.664], [0.008, 5.195, 22.151], [1.761, 6.597, 21.668], [7.009, 10.444, 22.151], [0.233, 0.266, 19.986], [3.508, 3.763, 23.679], [7.744, 1.723, 17.743], [7.008, 5.196, 22.151], [3.508, 10.445, 22.157], [6.858, 0.332, 20.012], [0.684, 5.048, 15.359], [3.194, 0.678, 15.229], [0.398, 8.141, 19.494], [3.535, 5.661, 19.994], [1.761, 9.324, 21.86], [8.76, 7.862, 23.248], [6.122, 3.027, 19.442], [3.508, 6.57, 23.623], [0.009, 1.321, 23.623], [5.256, 4.077, 21.857], [6.555, 4.425, 17.324], [7.009, 9.012, 23.676], [5.005, 4.33, 13.226], [4.903, 2.564, 15.08], [0.573, 4.776, 19.948], [8.251, 6.895, 17.717], [4.801, 6.143, 15.07], [0.036, 2.496, 14.444], [6.666, 10.262, 14.868], [2.0, 1.161, 18.15], [8.879, 2.973, 13.922], [6.923, 6.916, 9.975], [1.2, 8.354, 15.529], [3.318, 0.204, 10.321], [9.591, 4.548, 13.581], [0.413, 4.736, 17.026], [6.61, 8.168, 19.772], [3.824, 3.123, 13.687], [9.071, 8.103, 10.465], [2.432, 3.323, 14.813], [2.955, 1.8, 10.865], [3.871, 10.014, 12.732], [6.075, 6.236, 13.014], [1.154, 9.172, 17.126], [4.075, 4.028, 16.963], [6.486, 1.282, 16.016], [0.389, 6.959, 13.217], [0.716, 6.305, 17.737], [7.097, 6.718, 18.934]]}, "structure_after_r2SCAN": {"cell_angstrom": [10.5, 10.5, 29.0], "elements": "O O O O O O O O O Si O O Si Si O Si Si Si O O O O O O O Si O O O O O Si O O O O O O O O O O Si Si Si O Si O O O Si O O O Si Si O O Si Si Si O Si O Si Si O O Si O Si Si O Hf O O Hf Hf Hf O O Hf Hf O O O O Hf O O O O Hf Hf Hf Hf Hf O O O O Hf Hf O O O Hf O Hf O O O Hf Hf O O Hf O O Hf O Hf O O O Hf Hf O O O O O O Hf O O O O O O O O O O O O O O Ge O Ge O O Ge O Ge O O Ge O Sc O O Sc O O Ge", "tags": "01101110110101000101001000100111001000011100110111111101000100000100111121112212122111121122111111222112222212221121222222121221111122122212111111111111111111111111111", "positions_angstrom": [[2.528, 2.356, 7.859], [3.062, 8.207, 10.898], [1.629, 9.229, 14.068], [9.384, 2.866, 5.586], [3.061, 6.596, 13.092], [8.014, 6.194, 12.087], [7.062, 10.28, 12.262], [5.701, 1.542, 8.244], [4.268, 2.691, 10.292], [1.781, 7.8, 10.041], [9.777, 0.232, 5.856], [1.434, 6.401, 10.821], [1.121, 2.605, 8.633], [7.842, 0.918, 11.436], [4.651, 5.591, 5.317], [5.046, 5.304, 8.471], [5.757, 1.38, 6.632], [9.709, 9.417, 9.883], [10.267, 6.33, 7.672], [8.542, 1.99, 12.401], [6.161, 8.542, 7.974], [0.676, 4.146, 8.477], [2.321, 6.881, 15.609], [8.3, 8.687, 6.305], [2.06, 7.514, 8.457], [2.782, 2.344, 6.241], [6.816, 1.811, 10.516], [6.246, 7.569, 5.531], [6.214, 5.723, 7.439], [0.782, 9.091, 10.137], [9.048, 0.199, 10.605], [8.36, 6.625, 10.574], [2.756, 3.814, 5.553], [6.211, 10.37, 6.157], [9.701, 2.322, 19.138], [10.495, 1.789, 7.792], [9.468, 9.701, 8.31], [2.093, 6.323, 6.147], [4.251, 1.66, 6.018], [5.38, 9.016, 10.416], [1.37, 2.172, 10.169], [5.919, 8.004, 13.026], [6.706, 8.83, 6.477], [8.045, 3.649, 6.173], [3.992, 9.471, 11.139], [4.014, 8.549, 14.82], [3.29, 5.213, 6.135], [9.247, 4.076, 16.985], [2.957, 1.937, 12.514], [4.626, 6.664, 9.266], [3.593, 6.989, 14.613], [5.853, 4.096, 9.229], [8.355, 8.352, 13.706], [1.567, 4.472, 12.693], [1.117, 7.121, 7.186], [0.857, 3.794, 14.033], [1.428, 1.684, 5.592], [7.371, 4.934, 5.345], [9.78, 4.975, 8.438], [1.624, 6.092, 12.42], [6.162, 5.963, 5.834], [6.855, 2.518, 6.196], [9.676, 9.382, 6.74], [8.59, 4.231, 7.613], [10.389, 1.69, 6.16], [5.765, 7.841, 9.372], [3.717, 4.89, 7.665], [0.492, 8.458, 6.494], [6.98, 9.17, 13.478], [9.177, 5.419, 9.866], [5.698, 2.498, 9.56], [3.193, 9.785, 14.155], [3.455, 8.765, 23.48], [9.074, 6.505, 13.897], [10.034, 7.561, 15.551], [2.912, 7.845, 18.895], [1.706, 2.364, 23.05], [1.707, 7.613, 23.048], [1.555, 6.275, 19.353], [6.958, 6.324, 23.417], [1.482, 3.317, 17.476], [3.456, 4.949, 21.95], [5.207, 7.612, 23.049], [3.499, 2.678, 19.324], [3.591, 10.136, 19.82], [8.844, 9.491, 17.883], [5.327, 6.268, 18.245], [-0.04, 10.2, 21.949], [7.192, 5.008, 19.694], [4.841, 1.077, 17.298], [-0.046, 3.515, 23.474], [5.205, 9.08, 21.66], [9.805, 7.859, 17.584], [1.263, 2.489, 19.348], [4.648, 7.431, 19.751], [3.131, 2.021, 16.503], [4.829, 4.176, 18.607], [7.263, 5.535, 14.456], [-0.043, 6.325, 23.416], [3.458, 1.075, 23.422], [1.707, 3.828, 21.658], [5.886, 4.305, 15.348], [5.07, 1.085, 19.312], [8.709, 9.083, 21.656], [1.709, 1.102, 21.468], [8.71, 6.354, 21.462], [8.706, 2.362, 23.043], [-0.043, 8.767, 23.474], [8.037, 3.385, 18.36], [6.954, 3.513, 23.47], [5.203, 1.1, 21.462], [6.958, 1.073, 23.413], [8.683, 0.461, 19.112], [1.744, 9.607, 18.852], [5.206, 6.351, 21.465], [7.467, 2.742, 14.897], [5.205, 2.363, 23.044], [8.706, 3.832, 21.655], [8.712, 1.104, 21.46], [-0.044, 4.948, 21.948], [1.709, 6.35, 21.465], [6.957, 10.197, 21.948], [0.152, -0.024, 19.812], [3.457, 3.516, 23.476], [7.744, 1.52, 17.587], [6.956, 4.949, 21.948], [3.457, 10.198, 21.954], [6.818, 0.082, 19.82], [0.675, 4.923, 15.2], [3.118, 0.54, 15.145], [0.372, 7.906, 19.34], [3.513, 5.45, 19.802], [1.709, 9.077, 21.656], [8.708, 7.615, 23.045], [6.139, 2.774, 19.281], [3.456, 6.324, 23.42], [-0.043, 1.074, 23.42], [5.204, 3.83, 21.654], [6.565, 4.212, 17.197], [6.957, 8.765, 23.473], [5.007, 4.186, 13.139], [4.892, 2.386, 14.954], [0.516, 4.574, 19.766], [8.276, 6.61, 17.588], [4.815, 6.021, 14.96], [0.037, 2.374, 14.336], [6.623, 10.068, 14.802], [1.956, 0.976, 18.032], [8.875, 2.855, 13.848], [6.928, 6.872, 9.908], [1.173, 8.181, 15.383], [3.365, 0.16, 10.24], [9.582, 4.41, 13.445], [0.382, 4.536, 16.84], [6.584, 7.941, 19.605], [3.826, 2.981, 13.594], [9.064, 8.052, 10.447], [2.426, 3.212, 14.697], [2.94, 1.734, 10.79], [3.89, 9.958, 12.685], [6.051, 6.102, 12.931], [1.111, 8.996, 16.988], [4.091, 3.862, 16.836], [6.462, 1.123, 15.889], [0.388, 6.819, 13.138], [0.68, 6.091, 17.57], [7.062, 6.501, 18.752]]}, "run_times": ["melt and quench of 2 cells with the learned potential PET-MAD, 64 runs (167 atoms): 2,068 to 11,118 s each on 4 vCPUs (AMD EPYC, Intel Xeon).", "r²SCAN relaxation, 128 runs (167 atoms): 99 to 1,210 s each on 16 vCPUs (AMD EPYC, Intel Xeon).", "HSE06 single point, 4 runs (167 atoms): 429 to 736 s each on 16 vCPUs (AMD EPYC)."]}